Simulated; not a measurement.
{"formula": "Ba2PtSn3", "space_group": "Fmmm", "property": "electric field gradients and quadrupole couplings", "method": {"name": "r²SCAN", "program": "dft", "known_error": "These runs use's own PAW data, which differ from the ground state's."}, "notes": ["The gradients are for atoms at rest. Vzz is the tensor's principal value of largest size. A coupling is the size of eQVzz/h, for the isotope's tabulated quadrupole moment Q (Stone, IAEA, INDC(NDS)-0833, 2021). A site's number counts its element's sites in the structure's order.", "Spin–orbit coupling is left out, which can move the gradients at and beside Pt and Sn. In our tests it moved some heavy elements' by next to nothing, and Bi's in Bi₂Se₃ by over half.", "At Ba1, Ba2, Sn1 and Sn2, a coarser mesh of k-points may change the gradient by up to a quarter, or by 0.04 × 10²¹ V/m² where it is small.", "We haven't compared a gradient at Pt with measurement, so the known error doesn't cover it."], "caution": "Some of these results are doubtful; see the notes after them.", "values": {"sites": {"Ba1": {"Vzz_1e21_V_per_m2": -3.73, "asymmetry": 0.32, "isotope": "137Ba", "quadrupole_coupling_size_MHz": 21.3, "highest_NQR_line_MHz": 10.8}, "Ba2": {"Vzz_1e21_V_per_m2": -1.36, "asymmetry": 0.85, "isotope": "137Ba", "quadrupole_coupling_size_MHz": 7.74, "highest_NQR_line_MHz": 4.31}, "Pt": {"Vzz_1e21_V_per_m2": 21.9, "asymmetry": 0.04, "Vzz_axis": "along b"}, "Sn1": {"Vzz_1e21_V_per_m2": 10.8, "asymmetry": 0.16}, "Sn2": {"Vzz_1e21_V_per_m2": 10.7, "asymmetry": 0.11}}}, "structure": {"cell": {"a": 9.491, "b": 10.184, "c": 16.447}, "sites": [["Ba", "8f", 0.25, 0.25, 0.25], ["Ba", "8h", 0, 0.2475, 0], ["Pt", "8i", 0, 0, 0.1668], ["Sn", "8i", 0, 0, 0.3256], ["Sn", "16n", 0.239, 0, 0.0873]], "relaxed_in": "r²SCAN", "starting_structure": "a guess, made by putting other elements into a known structure and scaling its cell"}, "ground_state": {"method": "r²SCAN", "program": "dft", "energy_above_hull_meV_per_atom": 28, "magnetic_order": "none"}, "notes_on_the_results": {"notes": ["By Löwdin's projections in the DFT code, Pt's d orbitals hold 9.15 electrons, and dxy + dx²−y² − (dxz + dyz)/2 − dz² is −0.15, with z along the axis of Vzz. These counts move charge from anions to cations, so they compare only between sites with like neighbours, and to about 0.03 electron. A positive imbalance makes Vzz more positive, but uneven p orbitals, which aren't counted, often outweigh it.", "The gradient at Pt is what is left of large parts that cancel.", "Where the asymmetry is near 1, Vzz's sign and axis say little."]}, "run_times": {"this_property": ["r²SCAN single point with electric field gradients (12 atoms, 512 k-points): 2.4 min on 4 vCPUs (Intel Xeon).", "r²SCAN single point with electric field gradients on a coarser k-mesh as a check (12 atoms, 243 k-points): 79 s on 4 vCPUs (Intel Xeon).", "r²SCAN single point (12 atoms, 243 k-points): 9 s on 16 vCPUs (AMD EPYC).", "Together these used 17 vCPU-minutes."]}}